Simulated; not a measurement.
{"formula": "La2S3", "space_group": "Pnma", "property": "relaxed structure and ground state", "method": {"name": "B3LYP", "program": "dft", "in_general": "The crystal is relaxed with density functional theory in a plane-wave PAW code, using B3LYP, a hybrid functional that was fitted to molecules, with a fifth of exact exchange, with spin. DFT starts from a learned potential's guess (PET-MAD or PET-OMat) where that lies near the starting structure, and from the starting structure too where the guess goes far. A few collinear magnetic orders are tried wherever a moment survives, and the relaxation keeps the starting symmetry unless such an order lowers it. All this is at 0 K, for perfectly ordered crystals, without zero-point energy, spin–orbit coupling, a Hubbard U or long-range dispersion forces. Here r²SCAN relaxes each crystal first and searches its magnetic orders. B3LYP then relaxes it again on a coarser k-mesh, and its energy is corrected to the usual mesh by the change that r²SCAN shows between the two. In HSE06, where we tested it, that leaves an error of about 2 meV per atom in an insulator, and up to 20 in a metal. Where both functionals give a crystal no moments and a gap of over 0.15 eV, and r²SCAN shows that the coarser mesh displaces its structure, that is corrected in the same way."}, "values": {"volume_Å3_per_atom": 26.24, "density_g_per_cm3": 4.73, "formation_energy_eV_per_atom": -2.506, "band_gap_eV": 2.38, "least_direct_gap_eV": 2.38, "magnetic_order": "none"}, "structure": {"cell": {"a": 7.748, "b": 4.195, "c": 16.145}, "sites": [["La", "4c", 0.1488, 0.25, 0.2048], ["La", "4c", 0.2643, 0.25, 0.9561], ["S", "4c", 0.0147, 0.25, 0.3917], ["S", "4c", 0.1461, 0.25, 0.781], ["S", "4c", 0.3724, 0.25, 0.5675]], "relaxed_in": "B3LYP", "starting_structure": "a measured one from the Crystallography Open Database", "before_relaxation": {"space_group": "Pnma", "cell": {"a": 7.66, "b": 4.22, "c": 15.95}, "sites": [["La", "4c", 0.146, 0.25, 0.204], ["La", "4c", 0.265, 0.25, 0.955], ["S", "4c", 0.009, 0.25, 0.391], ["S", "4c", 0.144, 0.25, 0.779], ["S", "4c", 0.371, 0.25, 0.566]]}}, "measured": ["Measured at an unlisted temperature: a = 7.660 Å, b = 4.220 Å and c = 15.950 Å (Materials Research Bulletin 4, 227, 1969; COD 1527122). The relaxed volume is 1.8% larger. In the measured cell, the relaxed fractional coordinates put every atom within 0.05 Å of its measured place."], "notes_on_the_results": {"notes": ["Relaxed La₂S₃: space group Pnma, 20 atoms in the primitive cell, 26.24 Å³ per atom, 4.73 g/cm³", "Neighbours: La1 has 8 S at 2.90 to 3.24 Å. La2 has 7 S at 2.90 to 3.13 Å. S1 has 5 La at 2.90 to 3.24 Å. S2 has 5 La (2 at 2.90, 1 at 2.97 and 2 at 3.11 Å). S3 has 5 La (2 at 2.96 and 3 at 3.06 Å).", "Formation energy: −2.506 eV per atom, from double hcp La (space group P6_3/mmc) and orthorhombic S₈ (space group Fddd).", "Magnetism: no moments.", "r²SCAN had relaxed the crystal to 25.27 Å³ per atom.", "Band gap (B3LYP): 2.38 eV, direct, at Γ. On this structure r²SCAN's gap is 1.44 eV, and direct."]}, "run_times": {"this_calculation": ["r²SCAN single point, 3 runs (20 atoms): from 20 s (80 k-points) to 58 s (16 k-points, spin-polarised) on 4 vCPUs (AMD EPYC), summing to 1.8 min.", "r²SCAN single point (20 atoms, 96 k-points): 28 s on 16 vCPUs (Intel Xeon).", "r²SCAN relaxation (20 atoms, 16 k-points, 5 steps): 24 s on 4 vCPUs (AMD EPYC).", "B3LYP relaxation (20 atoms, 18 k-points, 6 steps): 70 s on 16 vCPUs (AMD EPYC).", "r²SCAN single point with band energies (20 atoms, 16 k-points, bands at 44 k-points): 9 s on 16 vCPUs (AMD EPYC).", "r²SCAN single point with band energies, 2 runs (20 atoms, 16 k-points): 25 s (bands at 7 k-points) and 43 s (bands at 15 k-points) on 4 vCPUs (AMD EPYC).", "B3LYP single point with band energies (20 atoms, 30 k-points, bands at 2 k-points): 24 s on 32 vCPUs (AMD EPYC).", "Together these used 55 vCPU-minutes."]}}